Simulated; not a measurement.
{"formula": "Ti2MoCo6Ni3", "space_group": "R3m", "property": "magnetocrystalline anisotropy and orbital moments", "method": {"name": "r²SCAN with spin–orbit coupling, in the projected form, by second variation, summed by tetrahedra, without the spins' canting", "program": "dft", "known_error": "On 20 ferromagnetic metals in our tests, given their measured structures and orders, it had the measured easy direction for 16 and the anisotropy constant within a factor of two for 10, but another order can reverse its sign. r²SCAN has no unique form for spins that can tilt. On 60 random magnets with small cells, in the DFT code but with smearing, older PAW data and coarser k-meshes, the spin–orbit part in its multicollinear form, which we trust less, differed from the projected form's by a median of 21%, and had the other sign for 6."}, "notes": ["The anisotropy is for 0 K, and includes the dipolar energy. We haven't tested the orbital moments against measurements.", "An element's sites are numbered as they come in the structure.", "The remaining notes are on the crystal's structure and ground state.", "r²SCAN puts the magnetic metals Cr, Fe and Co too low in energy beside many of their compounds, so one that has been made can seem unstable, most of all where that element is among its competing phases.", "r²SCAN can give a metal moments that are too large, or that the real one lacks, and can choose the wrong order."], "caution": "Some of these results are doubtful; see the notes after them.", "values": {"anisotropy_constant_MJ_per_m3": -0.13, "anisotropy_energy_meV_per_magnetic_atom": -0.019, "easy_plane_at_right_angles_to": "c", "direction_is_clear_of_the_k_point_error": false, "spin_magnetisation_T": 0.34, "orbital_moments_μB": {"spins along c": {"Ti1": -0.008, "Ti2": -0.004, "Mo": 0.003, "Co1": 0.029, "Co2": 0.04, "Ni": 0.013}, "spins along a": {"Ti1": -0.008, "Ti2": -0.005, "Mo": 0.0, "Co1": 0.03, "Co2": 0.038, "Ni": 0.009}}}, "structure": {"cell": {"a": 5.056, "c": 18.515}, "sites": [["Ti", "3a", 0, 0, 0], ["Ti", "3a", 0, 0, 0.2146], ["Mo", "3a", 0, 0, 0.4318], ["Co", "9b", 0.1593, 0.8407, 0.772], ["Co", "9b", 0.173, 0.827, 0.327], ["Ni", "9b", 0.1659, 0.8341, 0.5491]], "relaxed_in": "r²SCAN", "starting_structure": "a calculated one, made by putting other elements into a structure from the Materials Project or the Crystallography Open Database and relaxing it with the learned potential PET-OMat"}, "ground_state": {"method": "r²SCAN", "program": "dft", "energy_above_hull_meV_per_atom": 73, "magnetic_order": "ferromagnetic"}, "notes_on_the_results": {"notes": ["Spin–orbit coupling is added to the collinear state by second variation. In r²SCAN the spin moments within atomic spheres are Ti1 −0.41, Ti2 −0.38, Mo −0.36, Co1 0.83, Co2 1.01, Ni 0.21 μB. The magnetic atoms are taken to be those of Co1 and Co2.", "The spins come out lying in the plane at right angles to c. Along c they cost 0.0186 meV per magnetic atom more, so K = −0.131 MJ/m³, to within about 0.067 from the k-points and how they are summed. K is too near its error, so which direction is easier isn't settled.", "In meV per magnetic atom, the energy along a less that along c is made of +0.0020 from spin–orbit coupling in second variation with smearing, −0.0190 from removing the smearing and −0.0017 from the dipolar fields between the atoms (without a sample's shape). Half the change in each element's spin–orbit energy is Ti +0.0009, Mo −0.0042, Co −0.0174, Ni +0.0242. That splits what two elements cause together equally between them, and would add up to the first part if second order were exact. The shares leave out what removing the smearing adds, so they are at best a rough guide to which element causes the anisotropy.", "Orbital moments are means over a site's atoms, projected on orthogonalised (Löwdin) atomic orbitals, in second variation, and positive where parallel to the atom's spin.", "The anisotropy field 2|K|/M would be 0.97 T, but no field, magnetic hardness or energy product is given as a value, since K's sign isn't settled.", "The elements' parts nearly cancel, so second variation may be far off a self-consistent result.", "The dipolar part is summed over the spin density of the run without spin–orbit coupling. It leaves out each atom's field on itself, taking an atom to be all the points that lie nearest to it. With touching spheres as the atoms, it would be −0.0016 meV per magnetic atom, in place of −0.0017.", "In its projected form, r²SCAN sees the spin density only along the direction that is being tested, so a tilt of the spins away from that direction has no exchange field. Symmetry lets the spins cant when they lie along some of these directions. The projected form leaves out the energy of that canting, which can exceed the whole anisotropy, and reverse its sign.", "By the DFT code's own check, second variation's spin–orbit part may be off even in sign, through terms of higher order in the coupling or too coarse a k-mesh.", "The finest k-mesh has 8,640 points. The directions' energies are summed on it by tetrahedra, which have no smearing but converge more slowly with the k-mesh. The density, the spin and orbital moments and the elements' shares have a Gaussian smearing of 0.1 eV. The PAW data and the cutoff, of 561 eV, are the defaults of the DFT code."]}, "run_times": {"this_property": ["r²SCAN single point (12 atoms, 320 k-points, spin-polarised): 23 s on 8 vCPUs (Intel Xeon).", "NumPy and SciPy, dipolar sum over the spin density: 4 s on 8 vCPUs (Intel Xeon).", "r²SCAN single point with force-theorem magnetic anisotropy, continued from the converged state, 2 runs (12 atoms, 320 k-points, spin-polarised): 3.7 min (2,560-point k-mesh for the non-self-consistent bands) and 7.7 min (8,640-point k-mesh for the non-self-consistent bands) on 8 vCPUs (Intel Xeon).", "Together these used 94 vCPU-minutes."]}}